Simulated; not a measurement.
{"subject": "Segregation of Si to the coincidence interface of Ru(0001) with Si-terminated 3C-SiC(111)", "series": ["Guests at the coincidence interface of Ru(0001) with Si-terminated 3C-SiC(111), in which the guest changes", "Si at the interfaces of Ru (hcp), in which the other material or the faces that meet changes"], "method": "Plane-wave PAW r²SCAN, at a cutoff of 450 eV, with no spin–orbit coupling, zero-point energy or entropy. The periodic cell has 156 sites and one guest for every 0.76 nm² of the interface, 9.4 Å from its images. Its size is fixed, and its second interface, whose atoms are held, is 14.8 Å away across the Ru. The learned potential PET-MAD proposed forms at the interface from 48 starts. r²SCAN relaxed 5 of those forms, mostly the likeliest to be lowest. The perfect crystal, in a cell of 96 sites, was searched likewise. The starts had the guest both on sites and in holes, and an atom that it replaces goes to the perfect crystal. A guest beside a vacancy wasn't tried, and a large one may lie lower there. Nor was it tried on the sites of the SiC or inside that, where it may lie lower. Relaxations ran to 0.015 eV/Å, looser than the program's default, on 6 k-points with a Gaussian smearing of 0.25 eV. Each energy is a single point on 31 k-points, at a smearing of 0.15 eV, with a search for lower electronic states, extrapolated to no smearing. In those the program solves a few k-points and interpolates to the rest, which isn't its default, and the search's trials take a coarser mesh. The other cells' meshes are about as dense. The other methods are such single points on r²SCAN's lowest structures, scaled to their own volume of Ru: PBEsol (390 eV, lengths × 0.9954) and RPBE (390 eV, lengths × 1.0116). Neighbours are an element's atoms up to 1.25 times as far as its nearest. A segregation energy is a form's energy less that of the guest's lowest form in the perfect crystal, so a negative one means that the interface binds it. Whether the guest would dissolve or precipitate isn't tested.", "known_errors": "In our tests on 6 cases at interfaces, twice the area moved the lowest segregation energy by 0.04 eV on average (8% of the mean size, and at most 0.11 eV), and the change in the work of separation by 0.07 eV on average (8% of the mean size, and at most 0.18 eV). Harder searches on other potentials found a form over 0.05 eV lower, in the bulk or at the interface, in none of 20 random cases, and on the faces in 4 of 20. None of those tests had a compound wire or SiO2. ", "lab_check": "Too few measurements could be compared to pass or fail our segregation energies at interfaces. Against the only one, a loosely measured enthalpy at Al's interface with Al₂O₃, r²SCAN bound the guest too weakly, by 57% of the measured size.", "clean_interface": {"method": "r²SCAN", "surface_cells_of_wire_and_partner": [4, 3], "angle_between_their_shortest_lattice_vectors_deg": 30.0, "wire_strain_percent": 0, "partner_principal_strains_percent": [1.4, 1.4], "wire_thickness_A": 14.8, "partner_thickness_A": 10.3, "wire_atoms_in_a_full_layer": 12, "wire_atoms_added_at_the_interface": 0, "wires_outer_layers": [{"atoms": 12, "spacing_from_the_partners_first_layer_A": 2.27}], "pairs_across_the_interface": {"Ru-C": {"shortest_A": 2.71}, "Ru-Si": {"shortest_A": 2.44, "within_3.08_A": {"pairs_per_nm2": 23.7, "mean_A": 2.65}}}, "work_of_separation_J_m2": 4.11, "work_of_parting_one_layer_within_the_wire_J_m2": 5.15, "found_by": "learned potentials' searches over translations and the number of the wire's atoms, with the lowest forms relaxed in r²SCAN. The orientation and termination were chosen, and the interface was kept sharp."}, "in_the_perfect_crystal": [{"form": "in place of Ru", "r²SCAN": {"site_without_the_guest": {"neighbours": "12 Ru at a mean 2.67 Å", "Voronoi_volume_A3": 13.5}, "guest_to_neighbours_A": {"Ru": [2.64, 2.64, 2.64, 2.64, 2.64, 2.64, 2.71, 2.71, 2.71, 2.71, 2.71, 2.71]}, "guest_Voronoi_volume_A3": 13.5, "largest_move_of_the_host_A": 0.02, "guest_Bader_charge_e": 0.35, "guest_Hirshfeld_moment_muB": 0.0}, "PBEsol": {"guest_Hirshfeld_moment_muB": 0.0}, "RPBE": {"guest_Hirshfeld_moment_muB": 0.0}}], "at_the_interface": [{"form": "in place of Ru, 1.0 Å from the plane (the roomiest site)", "such_places_per_nm2": 3.95, "r²SCAN": {"site_without_the_guest": {"neighbours": "9 Ru at a mean 2.70 Å, 1 C at a mean 2.71 Å and 3 Si at a mean 2.86 Å", "Voronoi_volume_A3": 14.3}, "guest_to_neighbours_A": {"Ru": [2.52, 2.52, 2.53, 2.56, 2.56, 2.56, 2.77, 2.77, 2.78], "C": [3.07], "Si": [3.09, 3.1, 3.1]}, "guest_Voronoi_volume_A3": 14.2, "largest_move_of_the_host_A": 0.15, "guest_Bader_charge_e": 0.45, "guest_Hirshfeld_moment_muB": 0.0, "segregation_energy_eV": -0.53}, "PBEsol": {"guest_Hirshfeld_moment_muB": 0.0}, "RPBE": {"guest_Hirshfeld_moment_muB": 0.0}}, {"form": "in place of Ru, 1.2 Å from the plane", "such_places_per_nm2": 11.84, "r²SCAN": {"site_without_the_guest": {"neighbours": "1 Si at a mean 2.44 Å and 9 Ru at a mean 2.67 Å", "Voronoi_volume_A3": 14.2}, "guest_to_neighbours_A": {"Ru": [2.51, 2.51, 2.52, 2.52, 2.63, 2.7, 2.74, 2.76, 2.79], "Si": [2.7]}, "guest_Voronoi_volume_A3": 14.2, "largest_move_of_the_host_A": 0.39, "guest_Bader_charge_e": 0.33, "guest_Hirshfeld_moment_muB": 0.0, "segregation_energy_eV": -0.37}}, {"form": "in place of Ru, 3.2 Å from the plane (the tightest site)", "such_places_per_nm2": 3.95, "r²SCAN": {"site_without_the_guest": {"neighbours": "12 Ru at a mean 2.66 Å", "Voronoi_volume_A3": 13.2}, "guest_to_neighbours_A": {"Ru": [2.58, 2.58, 2.58, 2.6, 2.6, 2.6, 2.69, 2.69, 2.69, 2.72, 2.72, 2.72]}, "guest_Voronoi_volume_A3": 13.0, "largest_move_of_the_host_A": 0.06, "guest_Bader_charge_e": 0.43, "guest_Hirshfeld_moment_muB": 0.0, "segregation_energy_eV": 0.0}}, {"form": "in place of Ru, 3.2 Å from the plane", "such_places_per_nm2": 11.84, "r²SCAN": {"site_without_the_guest": {"neighbours": "12 Ru at a mean 2.66 Å", "Voronoi_volume_A3": 13.4}, "guest_to_neighbours_A": {"Ru": [2.49, 2.6, 2.62, 2.63, 2.63, 2.64, 2.65, 2.67, 2.71, 2.75, 2.76, 2.84]}, "guest_Voronoi_volume_A3": 13.3, "largest_move_of_the_host_A": 0.15, "guest_Bader_charge_e": 0.43, "guest_Hirshfeld_moment_muB": 0.0, "segregation_energy_eV": 0.11}}], "lowest_form": {"segregation_energy_eV": {"r²SCAN": -0.53, "PBEsol": -0.39, "RPBE": -0.5}, "agreement": "The methods agree on the sign. In r²SCAN, PBEsol and RPBE the interface binds the guest. They span 0.14 eV, or 26% of the largest."}, "cohesion": {"method": "The cell is parted between its two materials by 13 Å of vacuum, with a dipole correction, and relaxed. The change in the work of separation is the guest's energy on the faces less that in its lowest form at the interface (Rice and Wang's measure), so a positive one strengthens it and a negative one embrittles it. This is ideal brittle parting, with no plasticity, and it matters only as far as the guest gathers there. r²SCAN relaxed 3 of the potential's forms on the faces. The two materials stay joined at the cell's second interface.", "lab_check": "This sort missed its lab check, of the sign of a guest's effect on adhesion. With the guest in the lowest form that counted on either face, r²SCAN (in some cases r²SCAN+rVV10) had the right sign in 12 of 13 cases where it lowers a measured adhesion, and in 6 of 11 where it raises one (3 of 11 before we found values on oxides' faces unsound, and stopped counting them). With the guest kept on the wire's face those were 9 of 13 and 9 of 11. Most of the measurements are loose, and a bare face can be far more reactive than a real one.", "doubts": ["Some of these results are doubtful; see the notes after them."], "with_the_guest_on_the_face_of_the_wire": {"form": "in place of Ru, in the outermost plane of the face of Ru", "r²SCAN": {"site_without_the_guest": {"neighbours": "9 Ru at a mean 2.66 Å"}, "guest_to_neighbours_A": {"Ru": [2.59, 2.59, 2.59, 2.71, 2.71, 2.71, 2.71, 2.71, 2.71]}, "largest_move_of_the_host_A": 0.05, "guest_Bader_charge_e": 0.16, "guest_Hirshfeld_moment_muB": 0.0, "change_in_work_function_eV": -0.02, "segregation_energy_eV": -1.14}, "PBEsol": {"guest_Hirshfeld_moment_muB": 0.0}, "RPBE": {"guest_Hirshfeld_moment_muB": 0.0}, "change_in_work_of_separation_eV_per_guest": {"r²SCAN": -0.61, "PBEsol": -0.78, "RPBE": -0.54}, "at_this_coverage": {"r²SCAN": {"J_m2": -0.13, "percent_of_the_clean_work": -3.1}}, "agreement": "The methods agree on the sign. In r²SCAN, PBEsol and RPBE it lowers the work of separation of the interface. They span 0.24 eV, or 31% of the largest."}, "with_the_guest_on_the_face_of_the_other_material": {"form": "added, 1.6 Å beyond the outermost plane of the face of SiC", "r²SCAN": {"guest_to_neighbours_A": {"C": [2.34], "Si": [2.4, 2.4, 2.4]}, "largest_move_of_the_host_A": 0.16, "guest_Bader_charge_e": 0.16, "guest_Hirshfeld_moment_muB": 0.18, "change_in_work_function_eV": -0.72, "segregation_energy_eV": -0.43}, "PBEsol": {"guest_Hirshfeld_moment_muB": 0.06}, "RPBE": {"guest_Hirshfeld_moment_muB": 0.13}, "change_in_work_of_separation_eV_per_guest": {"r²SCAN": 0.09, "PBEsol": -0.35, "RPBE": -0.18}, "at_this_coverage": {"r²SCAN": {"J_m2": 0.02, "percent_of_the_clean_work": 0.5}}, "agreement": "The methods disagree on the sign. In PBEsol and RPBE it lowers the work of this parting, which isn't the easiest. In r²SCAN it raises the work of this parting, which isn't the easiest. They span 0.44 eV, or 126% of the largest."}, "notes_on_the_results": {"doubts": ["In r²SCAN, PBEsol and RPBE, on the faces, the cell without the guest is magnetic, and the guest can change its moments."]}}, "structure": {"about": "The lowest form at the interface, relaxed in r²SCAN, in Å, from the guest outwards. The interface is normal to z.", "cell": [[8.113, 4.684, 0.0], [-8.113, 4.684, 0.0], [0.0, 0.0, 25.065]], "atoms": "Si 0.00 0.00 0.00; Ru -1.25 -2.19 0.16; Ru 2.52 0.01 0.16; Ru -1.27 2.18 0.16; Ru 0.00 -1.56 -2.03; Ru -1.36 0.78 -2.03; Ru 1.35 0.79 -2.03; Ru 1.37 -2.41 0.12; Ru -2.77 0.02 0.12; Ru 1.40 2.39 0.12; C 0.00 0.00 3.07; Si -0.92 1.59 2.49; Si 1.84 0.00 2.49; Si -0.92 -1.60 2.49; Ru -2.69 -1.56 -1.94; Ru 2.70 -1.55 -1.94; Ru -0.01 3.11 -1.94; Ru 0.00 0.00 -4.08; Si 1.77 3.07 2.45; Si -3.55 -0.01 2.45; Si 1.78 -3.08 2.45; C 2.71 1.56 3.15; C -2.71 1.56 3.15; C 0.00 3.12 3.16; C 0.00 -3.13 3.15; C -2.71 -1.56 3.16; C 2.70 -1.57 3.16; Ru -1.36 -3.90 -1.91; Ru -2.70 3.13 -1.91; Ru 4.06 0.78 -1.91; Ru -4.07 0.78 -1.94; Ru 4.08 -2.28 0.14; Ru 4.10 2.30 0.14; Ru -1.36 -2.36 -4.07; Ru -1.36 2.36 -4.07; Ru 2.72 0.00 -4.07; Ru 1.37 -2.34 -4.08; Ru -2.72 -0.01 -4.08; Ru 1.35 2.36 -4.08; Si 0.00 0.00 4.97; Si 4.47 -1.61 2.45; Si 4.48 1.61 2.45; Ru -5.41 0.00 0.21; Ru 5.41 0.00 0.27; C 0.90 1.55 5.62; C -1.79 0.00 5.62; C 0.90 -1.56 5.62; Si -2.71 1.56 5.02; Si 2.70 1.56 5.02; Si 0.00 3.12 5.02; Si 0.00 -3.13 5.02; Si -2.71 -1.56 5.02; Si 2.70 -1.57 5.02; Ru -5.40 -1.55 -1.94; C 5.41 0.00 2.99; C -5.41 0.00 3.00; Ru 0.00 -4.68 -4.04; Ru -4.05 -2.34 -4.04; Ru -4.05 2.34 -4.04; Ru 0.00 -1.57 -6.20; Ru -1.36 0.79 -6.21; Ru 1.36 0.79 -6.21; C -1.81 3.13 5.61; C 3.62 0.00 5.61; C -1.81 -3.14 5.61; Ru 5.41 0.00 -4.04; Ru -5.41 0.00 -4.05; Ru -2.71 -1.56 -6.18; Ru 2.71 -1.56 -6.18; Ru 0.00 3.13 -6.18; Ru -6.76 0.77 -1.94; Si 5.41 0.00 4.95; Si -5.41 0.00 4.95; C -4.51 1.55 5.62; C -4.51 -1.55 5.62; Ru -4.06 0.78 -6.20; Ru 4.06 0.78 -6.20; Si 7.27 -0.01 2.45; Si 0.90 1.55 7.50; Si -1.80 0.00 7.50; Si 0.90 -1.56 7.50; Ru 8.06 -0.01 0.14; Ru 0.00 0.00 -8.31; C -0.91 1.58 8.12; C 1.82 0.00 8.12; C -0.91 -1.58 8.12; Si -1.81 3.13 7.50; Si 3.62 0.00 7.50; Si -1.81 -3.13 7.50; Ru 5.41 -1.56 -6.20; Ru -5.40 -1.56 -6.20; Ru -1.35 2.34 -8.34; Ru 2.70 0.00 -8.34; Ru -1.35 -2.34 -8.34; Ru 1.35 -2.34 -8.34; Ru -2.70 0.00 -8.34; Ru 1.35 2.34 -8.34; C 1.79 3.11 8.12; C -3.59 0.00 8.12; C 1.80 -3.11 8.12; Si -4.51 1.55 7.50; Si -4.51 -1.55 7.50; C -7.20 0.00 5.62; Ru 6.76 0.78 -6.20; Ru -6.76 0.78 -6.20; C 4.50 -1.58 8.11; C 4.50 1.58 8.11; Ru -4.05 -2.34 -8.34; Ru 0.00 4.68 -8.34; Ru 4.06 -2.34 -8.34; Ru -5.41 0.00 -8.33; Ru 5.41 0.00 -8.33; Si -0.90 1.55 10.01; Si -0.89 -1.55 10.01; Si 1.79 0.00 10.01; Si -7.20 0.00 7.50; C 0.00 0.00 10.49; Ru 0.00 -1.57 -10.46; Ru -1.36 0.78 -10.46; Ru 1.36 0.79 -10.46; Si -3.62 0.00 10.01; Si 1.81 3.13 10.01; Si 1.81 -3.13 10.01; C 7.23 0.00 8.11; Ru -2.70 -1.56 -10.46; Ru 0.00 3.12 -10.46; Ru 2.70 -1.56 -10.46; Si 4.51 1.55 10.01; Si 4.52 -1.56 10.01; C -2.70 1.56 10.66; C 0.00 -3.12 10.66; C 2.71 1.56 10.66; C 0.00 3.12 10.70; C -2.70 -1.56 10.70; C 2.70 -1.56 10.70; Ru -2.70 3.11 -10.46; Ru -1.34 -3.90 -10.46; Ru 4.05 0.78 -10.46; Ru 2.71 3.11 -10.46; Ru -4.05 0.79 -10.46; Ru 1.34 -3.90 -10.46; C -5.41 0.00 10.49; C 5.41 0.00 10.49; Si 7.20 0.00 10.01; Ru 0.00 0.00 -12.49; Ru -1.35 2.33 12.53; Ru 2.70 0.00 12.53; Ru -1.35 -2.34 12.53; Ru 1.36 2.34 12.53; Ru -2.71 0.00 12.53; Ru 1.35 -2.35 12.53; Ru -4.05 2.34 12.53; Ru 4.06 2.33 12.53; Ru -5.41 0.00 -12.49; Ru 5.41 0.00 -12.49; Ru 8.11 0.00 12.53"}, "run_times": ["relaxations with the learned potential PET-MAD, which propose the guest's sites, 3 runs (96 to 156 atoms): 142 to 497 s each on 16 vCPUs (AMD EPYC, Intel Xeon).", "r²SCAN relaxation, 10 runs (96 to 157 atoms): 79 to 538 s each on 8 vCPUs (AMD EPYC).", "r²SCAN single point, with a search for lower electronic states, in the DFT code, 2 runs (96 atoms): 659 to 755 s each on 8 vCPUs (AMD EPYC).", "PBEsol stresses of the perfect crystal, for its lattice, in the DFT code (2 atoms): 13 s on 16 vCPUs (AMD EPYC).", "PBEsol single point, with a search for lower electronic states, in the DFT code, 2 runs (96 atoms): 377 to 886 s each on 8 vCPUs (AMD EPYC, Intel Xeon).", "RPBE stresses of the perfect crystal, for its lattice, in the DFT code (2 atoms): 13 s on 16 vCPUs (AMD EPYC).", "RPBE single point, with a search for lower electronic states, in the DFT code, 2 runs (96 atoms): 478 to 504 s each on 8 vCPUs (AMD EPYC).", "r²SCAN single point, with a search for lower electronic states, in the DFT code, 5 runs (156 atoms): 776 to 1,433 s each on 16 vCPUs (AMD EPYC, Intel Xeon).", "PBEsol single point, with a search for lower electronic states, in the DFT code, 2 runs (156 atoms): 218 to 613 s each on 16 vCPUs (AMD EPYC, Intel Xeon).", "RPBE single point, with a search for lower electronic states, in the DFT code, 2 runs (156 atoms): 354 to 522 s each on 16 vCPUs (AMD EPYC).", "r²SCAN relaxation (156 atoms): 30 s on one H200.", "r²SCAN relaxation, 3 runs (156 to 157 atoms): 607 to 1,584 s each on 16 vCPUs (AMD EPYC, Intel Xeon).", "r²SCAN relaxation (156 atoms): 27 s on one H100.", "r²SCAN single point, with a search for lower electronic states, in the DFT code (156 atoms): 143 s on one H200.", "r²SCAN single point, with a search for lower electronic states, in the DFT code, 2 runs (156 to 157 atoms): 95 to 109 s each on one H100.", "PBEsol single point, with a search for lower electronic states, in the DFT code, 2 runs (156 to 157 atoms): 66 to 67 s each on one H100.", "PBEsol single point, with a search for lower electronic states, in the DFT code (156 atoms): 67 s on one H200.", "RPBE single point, with a search for lower electronic states, in the DFT code, 2 runs (156 to 157 atoms): 60 to 68 s each on one H100.", "RPBE single point, with a search for lower electronic states, in the DFT code (156 atoms): 71 s on one H200."]}